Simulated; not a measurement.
{"formula": "CuAg5", "space_group": "Cm", "property": "optical response and colour of a metal", "method": {"name": "r²SCAN", "program": "dft", "known_error": "In our tests on 21 metals, its reflectance near 633 nm missed the measured one by 4 percentage points in the median, but by 19 to 28 in copper, TiN and AuAl₂, and in an earlier test by 38 in VN."}, "notes": ["The spectrum is that of independent particles, without local fields or spin–orbit coupling. The free electrons' damping isn't calculated, but taken as 0.1 eV. The transitions between bands are smeared by 0.1 eV, and their lifetimes, which would smooth peaks and dips, are left out.", "A reflectance is a flat surface's at normal incidence, and the colour is that of its mirror reflection in daylight. They and ε are means over polarisations. The film is free-standing and has that mean ε, and the sunlight is AM1.5G. The sphere is far smaller than the wavelength, and a value for a range is a mean over photon energy.", "r²SCAN puts the filled d bands of Ag too high, so any transitions from them begin too low, in a true metal by some tenths of an eV.", "The lowest plasmon is taken as the first energy at which ε₁ rises through zero with an ε₂ under 2, or under 5 if that zero is sharp."], "values": {"unscreened_plasma_energy_of_free_electrons_eV": 8.56, "least_unscreened_plasma_energy_over_polarisations_eV": 8.45, "polarisation_of_plasmon_and_onset": "none, as they are those of the mean ε", "lowest_plasmon_eV": null, "interband_onset_eV": null, "reflectance_percent": {"450 nm": 69, "550 nm": 81, "633 nm": 90, "650 nm": 91}, "permittivity_at_633_nm": {"ε1": -15, "ε2": 3.4}, "interband_ε2": {"0.5 eV": 16, "0.75 eV": 4.0, "1 eV": 1.8, "1.25 eV": 1.4, "1.5 eV": 1.7, "2 eV": 2.6, "3 eV": 3.0, "5 eV": 3.6}, "plasmonic_quality_−ε1/ε2_at_633_nm": 4.3, "colour_CIELAB": {"L*": 92, "a*": 3, "b*": 10, "C*": 10}, "sunlight_absorbed_by_an_opaque_piece_percent": 13, "daylight_through_a_10_nm_film_percent": 51, "width_of_hyperbolic_range_eV": 0.0, "absorption_of_a_small_sphere_in_water_um2_per_um3": {"400 to 700 nm": 36, "700 to 1350 nm": 0.69}, "mean_interband_ε2_from_800_to_2500_nm": 3.5}, "structure": {"cell": {"a": 10.554, "b": 2.875, "c": 6.765, "beta": 106.24}, "sites": [["Cu", "2a", 0, 0, 0], ["Ag", "2a", 0.0496, 0, 0.6024], ["Ag", "2a", 0.3379, 0, 0.6833], ["Ag", "2a", 0.3903, 0, 0.2555], ["Ag", "2a", 0.6677, 0, 0.3289], ["Ag", "2a", 0.7087, 0, 0.9384]], "relaxed_in": "r²SCAN", "starting_structure": "a calculated one from the Alexandria database"}, "ground_state": {"method": "r²SCAN", "program": "dft", "energy_above_hull_meV_per_atom": 66, "magnetic_order": "none"}, "notes_on_the_results": {"notes": ["The free electrons' plasma energy is 8.56 eV (8.7 at 27° from c, 8.5 along b and 8.4 at 11° from a). The mean ε₁ first rises through zero at 6.90 eV, but with an ε₂ of 2.1 that is too damped to count as a plasmon. With such a loss a zero counts only if its width is under a fifth of its energy, and this one's width is 6.02 eV. The mean ε has no plasmon up to 22 eV.", "Up to 8 eV, the mean ε₂ of the transitions between bands has local peaks of 3.9 at 2.6 eV and 4.6 at 4.0 eV. It is already over 1 at 0.3 eV, the lowest energy that is looked at, so no onset is given.", "At 633 nm, by axis, ε is −16 + 3.7i along b, −15 + 1.3i at 29° from a and −13 + 5.3i at 45° from c. Depending on the polarisation, the reflectance runs from 83 to 96%, a contrast of 13 points.", "Between 0.5 and 5 eV, a small sphere of it in water absorbs with its most prominent peak at 3.16 eV, where its cross-section for each volume is 108 μm² per μm³ and ε is −3.7 + 2.7i for the polarisation that absorbs most. The sphere's plasmon needs ε₁ near −3.5 and a small ε₂.", "From 6.71 eV to 7.11 eV, ε₁ is negative for one polarisation and positive for another, and that is the widest of several such stretches. But to count as hyperbolic it has to be larger in size than ε₂ in both, and no such range is 0.05 eV wide. Within that stretch it comes nearest at 6.93 eV, where ε is −0.15 + 2.1i at 24° from a and 0.15 + 2.1i along b.", "The remaining notes are on the crystal's structure and ground state.", "Another structure of this formula, one from OQMD in space group P4/mmm, lies 22 meV per atom below the crystal."]}, "run_times": {"this_property": ["r²SCAN single point with independent-particle optics (6 atoms, 750 k-points, 89 bands, k·p interpolation between the k-points): 3.6 min on 4 vCPUs (Intel Xeon)."]}}